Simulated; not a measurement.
{"formula": "CrVO4", "space_group": "Cmcm", "property": "effective masses", "method": {"name": "r²SCAN+U without spin–orbit coupling or phonons, as the bare bands' conductivity masses, averaged over each edge's carriers at 300 K", "program": "The DFT code and BoltzTraP2 26.3.1"}, "notes": ["A carrier's mass is the harmonic mean over directions.", "The distance to the next band is the least at one k-point, among the states within 0.1 eV of the edge.", "The moments are held in their order, which a real crystal may have lost at 300 K. Another order, even of nearly the same energy, can halve or double a heavy mass.", "These masses can depend strongly on the U, and with the same U two codes differed by a quarter in one of our tests. Real carriers in such a crystal may hop as small polarons, which are left out.", "Coordinates of k are in the reciprocal axes of the conventional cell.", "The remaining notes are on the crystal's structure and ground state.", "In our tests on oxides, the gap in r²SCAN with a U missed measured ones by 0.5 eV on average, and was about as often too wide as too narrow.", "r²SCAN+U can choose the wrong magnetic order, or give one to a crystal that really has none."], "caution": "Some of these results are doubtful; see the notes after them.", "values": {"electron_mass_mₑ": 2.8, "electron_masses_by_direction_mₑ": {"along c": 2.2, "along b": 2.8, "along a": 4.1}, "electron_density_of_states_mass_mₑ": 2.8, "effective_density_of_conduction_states_at_300_K_per_cm3": 1.1e+20, "conduction_bottom_at": "Γ", "distance_to_the_next_conduction_band_of_its_spin_eV": 0.15, "hole_mass_mₑ": 3.7, "hole_masses_by_direction_mₑ": {"along a": 2.2, "along c": 3.3, "along b": 17}, "hole_density_of_states_mass_mₑ": 6.6, "effective_density_of_valence_states_at_300_K_per_cm3": 4.2e+20, "valence_top_at": "zone-boundary point k = (0.5, 0.5, 0.5)", "distance_to_the_next_valence_band_of_its_spin_eV": 0.18}, "structure": {"cell": {"a": 5.57, "b": 8.248, "c": 6.014}, "sites": [["Cr", "4a", 0, 0, 0], ["V", "4c", 0, 0.3561, 0.25], ["O", "8f", 0, 0.2362, 0.0296], ["O", "8g", 0.2349, 0.9787, 0.25]], "relaxed_in": "r²SCAN+U (U = 1 eV on Cr and 1 eV on V)", "starting_structure": "a measured one from the Crystallography Open Database"}, "ground_state": {"method": "r²SCAN+U", "program": "dft", "energy_above_hull_meV_per_atom": 0, "magnetic_order": "antiferromagnetic"}, "notes_on_the_results": {"on_the_method": {"known_error": "We have no test on magnets or on bands as narrow as its holes', whose masses depend strongly on the functional and the U, and whose real carriers often hop as small polarons."}}, "run_times": {"this_property": ["r²SCAN+U single point with band energies, 5 runs (12 atoms, 288 k-points, spin-polarised): from 16 s (bands at 112 k-points) to 31 s (bands at 180 k-points) on 16 vCPUs, summing to 1.9 min.", "BoltzTraP2, band interpolation and Boltzmann transport (12 atoms, 12 bands, 550 irreducible k-points): 11 s on 4 vCPUs (AMD EPYC).", "Together these used 31 vCPU-minutes."]}}